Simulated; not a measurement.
{"formula": "SnTe", "space_group": "Pm-3m", "property": "phonon spectrum", "method": {"name": "harmonic phonons by finite displacements in r²SCAN+rVV10", "program": "Our DFT code for the forces and phonopy 4.13 for the interpolation, with our own scripts for the force constants and sums", "known_error": "In our tests of r²SCAN, 11 of 136 crystals with a measured structure had an imaginary mode, and in 7 crystals whose lowest mode was at 20i to 73i cm⁻¹, VASP's lay within 9 cm⁻¹ of it."}, "notes": ["The force constants are from frozen waves at 6 distinct wavevectors, on a superlattice that is at least 13 Å across.", "The electrons are smeared by 0.15 eV, which weakens any anomaly that comes from the Fermi surface.", "The zone's boundary is listed only where a wave doubles the cell.", "In a metal an imaginary mode can depend on the functional: in our test on a compound without moments, one of about 70i cm⁻¹ in r²SCAN was a real 75 in PBEsol.", "The k-points can move a metal's low modes far: in our tests a denser mesh raised one by half in one metal, and made a large imaginary one real in another.", "The dispersion's lines are in the reciprocal axes of the conventional cell, and run from Γ up to the wave that doubles the primitive cell. A point with * is interpolated, which is least sure for the lowest branches, and can make a real mode imaginary.", "A negative frequency is an imaginary one.", "Wavevectors q are in the reciprocal axes of the conventional cell.", "The values leave out spin–orbit coupling.", "The remaining notes are on the crystal's structure and ground state.", "A real form can lie above another if it is made at high pressure or temperature. DFT can also misrank two forms, as r²SCAN puts rutile above anatase, and hcp Co above bcc."], "caution": "Some of these results are doubtful; see the notes after them.", "values": {"has_imaginary_modes": true, "most_imaginary_frequency_cm-1": -64, "most_imaginary_at": "q = (1/4, 1/4, 0)", "highest_frequency_cm-1": 106, "optical_frequencies_at_gamma_cm-1": [-63, -63, -63], "frequencies_at_zone_boundary_cm-1": {"M": [-57, -53, -26, -26, 56, 56], "X": [-45, -45, 14, 14, 98, 106], "R": [62, 62, 62, 93, 93, 93]}, "dispersion_cm-1": {"(ζ, 0, 0)": {"ζ = 0": [-63, -63, -63, 0, 0, 0], "ζ = 1/8*": [-62, -62, -39, 1, 1, 46], "ζ = 1/4*": [-59, -59, 11, 11, 59, 82], "ζ = 3/8*": [-51, -51, 16, 16, 89, 101], "ζ = 1/2": [-45, -45, 14, 14, 98, 106]}, "(ζ, ζ, 0)": {"ζ = 0": [-63, -63, -63, 0, 0, 0], "ζ = 1/8*": [-62, -56, -9, -8, 27, 54], "ζ = 1/4": [-64, -42, -24, 45, 69, 77], "ζ = 7/24*": [-64, -37, -31, 49, 68, 78], "ζ = 3/8*": [-62, -44, -30, 47, 53, 71], "ζ = 1/2": [-57, -53, -26, -26, 56, 56]}, "(ζ, ζ, ζ)": {"ζ = 0": [-63, -63, -63, 0, 0, 0], "ζ = 1/8*": [-55, -55, 24, 28, 28, 55], "ζ = 1/4*": [-15, -15, 40, 51, 54, 54], "ζ = 3/8*": [25, 51, 51, 64, 80, 80], "ζ = 1/2": [62, 62, 62, 93, 93, 93]}}, "density_of_states": {"bin_width_cm-1": 10, "percent_of_modes": [2, 4, 5, 7, 6, 9, 11, 11, 5, 2, 0], "percent_imaginary": 37.1}, "mean_frequency_cm-1": null, "zero_point_energy_meV_per_atom": null, "vibrational_entropy_J_per_K_mol_atoms": null, "isochoric_heat_capacity_J_per_K_mol_atoms": null}, "structure": {"cell": {"a": 3.855}, "sites": [["Sn", "1a", 0, 0, 0], ["Te", "1b", 0.5, 0.5, 0.5]], "relaxed_in": "r²SCAN+rVV10", "starting_structure": "a calculated one from the Materials Project"}, "ground_state": {"method": "r²SCAN+rVV10", "program": "our DFT code", "energy_above_hull_meV_per_atom": 286, "magnetic_order": "none"}, "notes_on_the_results": {"notes": ["The imaginary modes weren't calculated again with more k-points, although too few can make one where the bands are steep.", "There are imaginary modes at 5 of the 6 wavevectors that were calculated. The lowest calculated mode is 64i cm⁻¹ at q = (1/4, 1/4, 0). It has 83% of its kinetic energy on Te and 17% on Sn, and moves the atoms mostly across the wavevector. Te moves furthest. So the crystal, as calculated, would distort at 0 K, unless zero-point motion prevents it. Heat can make such a structure stable, which harmonic phonons can't show.", "The sums over the modes don't count as values, since they need every mode to be real. With every imaginary mode, which is 37.1% of all, taken as a real one of the same size, the sums over the zone give a mean frequency of 49 cm⁻¹, a zero-point energy of 9.1 meV per atom, and at 298 K an entropy of 64.7 and a heat capacity of 24.8 J/(K·mol of atoms).", "The remaining notes are on the crystal's structure and ground state.", "The crystal lies 286 meV per atom above another structure of this formula, a measured one (COD 4031692) in space group Fm-3m."]}, "run_times": {"this_property": ["Our DFT code, r²SCAN+rVV10 single point (2 atoms, 4,000 k-points): 9 s on 4 vCPUs (AMD EPYC).", "Our DFT code, r²SCAN+rVV10 single point, 7 runs: from 16 s (2 atoms, 4,000 k-points) to 55 s (8 atoms, 1,000 k-points) on 16 vCPUs (AMD EPYC), summing to 3.7 min.", "phonopy, phonon spectrum and thermal properties from given force constants (2 atoms): 2 s on 4 vCPUs (AMD EPYC).", "phonopy, phonon density of states from given force constants (2 atoms): 2 s on 4 vCPUs (AMD EPYC).", "phonopy, phonon dispersion from given force constants (2 atoms): 2 s on 4 vCPUs (AMD EPYC).", "Together these used 60 vCPU-minutes."]}}